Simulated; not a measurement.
{"what": "The passage of one In atom through monolayer h-BN with a four-atom hole (one N and its three neighbours) whose 6 rim atoms each carry one H.", "series": ["Metals through monolayer h-BN with a four-atom hole (one N and its three neighbours) whose 6 rim atoms each carry one H (the metal changes)", "In through openings in monolayer h-BN (the opening changes)"], "method": "Plane-wave PAW DFT in our DFT code, with a smooth cutoff about 510 eV, Gaussian smearing of 0.01 eV, a dipole correction and a search for lower electronic states at each minimum and top. Structures, and every value that names no other method, are from r²SCAN+rVV10 on Γ alone, at its own lattice constant. The values of HSE06+rVV10, rev-vdW-DF2, RPBE are single points at those structures, and not their own minima or saddles. HSE06's rVV10 has our DFT code's own fitted damping. RPBE has no dispersion. The periodic cell is neutral, with one guest, and the sheet free-standing, with no substrate, metal film or field. Energies are static, with no zero-point or thermal terms, and with collinear spin and no spin–orbit coupling.", "search": "The learned potential PET-MAD-S 1.6 proposed the structures: it dropped the atom on up to ten spots of each face (or of one, where they're alike) and put it at 16 random places in the sheet, all within 3.1 Å of the defect's middle, and relaxed 2 ways through, of which 1 had its minima relaxed in DFT. The minima and tops given here were then relaxed in r²SCAN+rVV10, with every atom free and the cell fixed, the tops by a climbing elastic band. The atom was also dropped into the widest channel in r²SCAN+rVV10 itself. The path is the lowest over all those hops, which may be joined through copies by symmetry. Hops that looked far lower than the highest weren't climbed. No path was tried on which the atom stays behind in place of one of the sheet's, so a lower route may exist.", "lab_check": "The barriers are unchecked, as we found no measured one for a metal's passage through a known opening. Against related measurements, mostly on supported sheets or bulk crystals, r²SCAN+rVV10 missed two of our marks. Taking a top under the free atom's energy plus 0.3 eV as passable, it gave 4 of 5 reported outcomes (3 of them inferred with DFT's help), but not the only one that was blocked, Au at bilayer silica. For K on graphene it gave a binding 46% (0.46 eV) stronger, and a height just over 7% lower, than those on graphite, against marks of 25% and 7%. It met our marks on 6 bond lengths in graphene's holes (1.2% off on average; 4 are EXAFS fits of N-doped carbon powders) and on adatoms' sites and magnetism (5 of 6 right, but not Co's site).", "known_errors": "The search can miss a lower path or minimum. A second one, with other random starts and twice the effort, moved 5 of 58 random cases' barriers by over 0.1 eV: one down by 0.4 eV (53%), and four up by 8 to 14%. Another learned potential led DFT to a barrier over 0.1 eV lower in 2 of 27 (by 4 to 5%), and to such a deeper minimum in 1 of 28 (by 7% of its binding). Cells about twice as large moved 10 barriers by 0.05 eV on average (1.5% of their mean, but 45% of the smallest), and their binding energies by up to 7%, though the cases that depend most on the k-mesh weren't among them. In 4 cases VASP, on the same structures, differed by up to 0.02 eV in the barrier (at most 8%) and up to 0.13 eV in the binding energy (29% of that one).", "definitions": "A minimum counts if the guest has pulled none of the sheet's atoms from its place and lies within 3.9 Å of the defect's axis, or else only where no other was found. A landing is the lowest such one that an atom dropped from that side relaxed into, which can lie within the sheet, or at which the proposed paths stopped at over 0.5 Å from the middle on that side, if the way from there has the same top. A barrier is the path's top over that landing, so it leaves out the energy to get away again afterwards. The binding energy is the free atom's and the empty sheet's, less that of the deepest minimum that counts, which needn't lie on the path. A height is over the sheet's middle plane, as that lies about the atom. The solid metal is tetragonal In.", "empty_sheet": {"cell": "B33N35H6", "unstrained_lattice_constant_A": 2.499, "faces_are_alike": true, "widest_straight_channel_radius_to_the_nuclei_A": 1.78, "buckling_A": 1.79, "cell_moment_muB": {"r²SCAN+rVV10": 0.0, "HSE06+rVV10": 0.0, "rev-vdW-DF2": 0.0, "RPBE": 0.0}, "highest_filled_and_lowest_empty_level_from_the_upper_vacuum_eV": {"r²SCAN+rVV10": [-5.99, -0.99], "HSE06+rVV10": [-6.55, -1.15]}, "about": "This is the lowest form that was found from starts near the plain cut. One whose atoms have hopped to other sites could be lower.", "largest_move_as_the_opening_relaxed_A": 1.51}, "free_atom_moment_muB": {"r²SCAN+rVV10": 1.0, "HSE06+rVV10": 1.0, "rev-vdW-DF2": 1.0, "RPBE": 1.0}, "energies": {"barrier_from_above_eV": {"r²SCAN+rVV10": 1.63, "HSE06+rVV10": 1.72, "rev-vdW-DF2": 1.66, "RPBE": 1.85}, "binding_energy_eV": {"r²SCAN+rVV10": 0.48, "HSE06+rVV10": 0.45, "rev-vdW-DF2": 0.41, "RPBE": -0.06}, "top_over_the_free_atom_eV": {"r²SCAN+rVV10": 1.15, "HSE06+rVV10": 1.27, "rev-vdW-DF2": 1.25, "RPBE": 1.91}, "deepest_minimum_over_the_solid_metal_eV": {"r²SCAN+rVV10": 2.17}, "top_over_the_solid_metal_eV": {"r²SCAN+rVV10": 3.8}, "deepest_minimum_over_an_adatom_on_the_perfect_sheet_eV": {"r²SCAN+rVV10": -0.16, "HSE06+rVV10": -0.15, "rev-vdW-DF2": -0.12, "RPBE": -0.04}, "top_over_an_adatom_on_the_perfect_sheet_eV": {"r²SCAN+rVV10": 1.47, "HSE06+rVV10": 1.58, "rev-vdW-DF2": 1.54, "RPBE": 1.81}}, "agreement": {"barrier_from_above": "The 4 functionals span 0.22 eV (13% of r²SCAN+rVV10's value), and agree on the sign.", "binding_energy": "The 4 functionals span 0.54 eV (113% of r²SCAN+rVV10's value), and differ in sign.", "top_over_the_free_atom": "The 4 functionals span 0.76 eV (66% of r²SCAN+rVV10's value), and agree on the sign."}, "rates": {"about": "log₁₀ of the passages a second of an atom at the upper landing, by Arrhenius's law with an assumed, and not calculated, attempt frequency of 10¹³ per second. It leaves out getting away on the far side, and the atom's leaving by easier ways.", "at_100_C": {"r²SCAN+rVV10": -9.0, "HSE06+rVV10": -10.2, "rev-vdW-DF2": -9.4, "RPBE": -12.0, "spread_in_decades": 3.0}, "at_400_C": {"r²SCAN+rVV10": 0.8, "HSE06+rVV10": 0.1, "rev-vdW-DF2": 0.6, "RPBE": -0.9, "spread_in_decades": 1.6}}, "landing_from_above": {"height_A": 2.82, "nearest_neighbours_A": {"H": [2.65], "N": [3.19, 3.24], "B": [3.32, 3.43]}, "guest_hirshfeld_moment_muB": 0.72, "guest_bader_charge_e": 0.1, "largest_move_of_a_sheet_atom_A": 0.27, "cell_moment_muB": {"r²SCAN+rVV10": 1.0, "HSE06+rVV10": 1.0, "rev-vdW-DF2": 1.0, "RPBE": 1.0}, "highest_filled_and_lowest_empty_level_from_the_upper_vacuum_eV": {"r²SCAN+rVV10": [-3.31, -2.38], "HSE06+rVV10": [-3.48, -2.2]}}, "top_of_the_path": {"height_A": -0.03, "nearest_neighbours_A": {"H": [2.25, 2.26, 2.37, 2.38], "N": [2.54, 2.55]}, "guest_hirshfeld_moment_muB": 0.62, "guest_bader_charge_e": 0.1, "largest_move_of_a_sheet_atom_A": 0.87, "cell_moment_muB": {"r²SCAN+rVV10": 1.0, "HSE06+rVV10": 1.0, "rev-vdW-DF2": 1.0, "RPBE": 1.0}, "highest_filled_and_lowest_empty_level_from_the_upper_vacuum_eV": {"r²SCAN+rVV10": [-3.03, -1.72], "HSE06+rVV10": [-3.24, -1.67]}, "energy_of_bending_the_sheet_alone_eV": 0.87}, "path": {"about": "From above to below, in r²SCAN+rVV10. Energies count from the landing from above, and the images' include the smearing's entropy.", "steps": [{"minimum_eV": 0.0, "height_A": 2.82, "nearest_neighbours_A": {"H": [2.65], "N": [3.19, 3.24], "B": [3.32, 3.43]}}, {"hop": "climbed", "top_eV": 1.63, "images_height_A": [2.82, 2.6, 2.03, 1.1, -0.03, -1.12, -2.01, -2.58, -2.82], "images_eV": [0.0, 0.12, 0.65, 1.22, 1.63, 1.23, 0.65, 0.14, 0.0], "images_cell_moment_muB": [1.0, 1.0, 1.0, 1.0, 1.0, 1.0, 1.0, 1.0, 1.0]}, {"minimum_eV": 0.0, "height_A": -2.82, "nearest_neighbours_A": {"H": [2.65], "N": [3.19, 3.24], "B": [3.32, 3.43]}}], "crosses_this_far_from_the_axis_A": 0.5}, "structures": {"about": "Cartesian positions in Å, from r²SCAN+rVV10, of the guest and of 24 of the sheet's atoms about its way.", "cell": [[14.996, 0.0, 0.0], [-7.498, 12.987, 0.0], [0.0, 0.0, 14.0]], "empty": ["B -2.49 2.89 -0.25", "N -1.26 2.27 -0.64", "B 1.25 -3.62 0.19", "N 1.32 -2.20 0.01", "N 2.57 -0.04 -0.01", "B 0.00 2.96 -0.64", "N 1.26 2.33 -0.90", "N 0.00 4.36 -0.31", "B 2.54 -1.47 0.00", "B 3.76 0.72 -0.18", "B 2.51 2.92 -0.52", "N -3.78 -2.18 0.30", "B -3.75 0.71 0.24", "N -2.59 -0.04 0.63", "N -3.72 2.15 -0.01", "B -1.27 -3.64 0.52", "B -2.57 -1.48 0.64", "N -1.39 -2.25 0.89", "H -0.58 -1.79 1.28", "H -1.76 0.47 0.88", "H -1.28 1.29 -0.89", "H 1.27 1.40 -1.28", "H 1.71 0.46 0.17", "H 0.46 -1.71 -0.17"], "landing_from_above": ["In 0.97 1.55 2.19", "B -2.50 2.90 -0.23", "N -1.27 2.28 -0.65", "B 1.25 -3.62 0.17", "N 1.32 -2.21 -0.05", "N 2.57 -0.06 -0.13", "B -0.02 2.98 -0.64", "N 1.25 2.33 -0.89", "N 0.00 4.37 -0.29", "B 2.54 -1.48 -0.06", "B 3.76 0.72 -0.25", "B 2.52 2.93 -0.54", "N -3.77 -2.18 0.31", "B -3.75 0.71 0.25", "N -2.59 -0.04 0.63", "N -3.72 2.15 0.02", "B -1.27 -3.63 0.52", "B -2.56 -1.48 0.63", "N -1.38 -2.25 0.88", "H -0.58 -1.76 1.26", "H -1.74 0.44 0.93", "H -1.28 1.29 -0.85", "H 1.24 1.45 -1.36", "H 1.67 0.40 -0.09", "H 0.46 -1.71 -0.19"], "top_of_the_path": ["In -0.46 0.25 -0.03", "B -2.50 2.92 -0.33", "N -1.33 2.42 -1.04", "B 1.28 -3.64 0.33", "N 1.35 -2.24 0.09", "N 2.61 -0.06 -0.23", "B -0.01 3.05 -0.92", "N 1.26 2.42 -1.21", "N 0.01 4.38 -0.38", "B 2.56 -1.48 -0.05", "B 3.79 0.71 -0.39", "B 2.52 2.94 -0.71", "N -3.78 -2.20 0.41", "B -3.78 0.71 0.35", "N -2.75 -0.06 1.04", "N -3.69 2.13 0.01", "B -1.28 -3.65 0.70", "B -2.64 -1.51 0.93", "N -1.45 -2.29 1.19", "H -0.64 -1.84 1.60", "H -2.12 0.45 1.66", "H -1.46 1.64 -1.67", "H 1.27 1.51 -1.65", "H 1.78 0.46 0.01", "H 0.49 -1.80 -0.19"]}, "run_times": ["relaxation with r²SCAN+rVV10 in our DFT code (2 atoms): 4 s on 8 vCPUs (AMD EPYC).", "starting structures, relaxed by the learned potential PET-MAD-S 1.6 (74 atoms): 88 s on 4 vCPUs (AMD EPYC).", "r²SCAN+rVV10 relaxations in our DFT code, with searches for lower electronic states, 17 runs (74 to 75 atoms): 35 to 368 s each on 16 vCPUs (AMD EPYC, AMD EPYC 9755, Intel Xeon).", "a search for resting places and paths, by the learned potential PET-MAD-S 1.6 (75 atoms): 519 s on 8 vCPUs (AMD EPYC).", "r²SCAN+rVV10 climbing elastic band in our DFT code, with a search for lower electronic states at its top (75 atoms): 558 s on 16 vCPUs (Intel Xeon).", "single points in our DFT code, with searches for lower electronic states, by r²SCAN+rVV10, rev-vdW-DF2, RPBE, 4 runs (1 to 75 atoms): 43 to 305 s each on 16 vCPUs (AMD EPYC, Intel Xeon).", "HSE06+rVV10 single point in our DFT code, started from r²SCAN+rVV10's, with searches for lower electronic states, 2 runs (75 atoms): 19 to 20 s each on one H100.", "single points in our DFT code, with searches for lower electronic states, by r²SCAN+rVV10 (74 atoms): 28 s on 16 vCPUs (Intel Xeon).", "HSE06+rVV10 single point in our DFT code, started from r²SCAN+rVV10's, with searches for lower electronic states, 2 runs (1 to 74 atoms): 24 to 37 s each on one H200.", "r²SCAN+rVV10 relaxation of the solid metal in our DFT code (1 atoms): 18 s on 8 vCPUs (AMD EPYC)."]}